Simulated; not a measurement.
{"formula": "InRhO3", "space_group": "Pnma", "property": "band gap under pressure", "method": {"name": "r²SCAN, from cells of slightly less and more volume with the shape and atoms relaxed, at 0 K", "program": "dft", "known_error": "In our tests of r²SCAN on nine mostly stiff crystals without moments, the gap's dE/d ln V was on average 1.0 eV from the measured one and its dE/dP 7 meV per GPa, though a soft crystal's error per GPa can be many times that."}, "notes": ["The remaining notes are on the crystal's structure and ground state.", "A real form can lie above another if it is made at high pressure or temperature. DFT can also misrank two forms, as r²SCAN puts rutile above anatase, and hcp Co above bcc.", "The gap of an oxide of Zn, Cd, In or tetravalent Sn in r²SCAN is often half the real one."], "caution": "Some of these results are doubtful; see the notes after them.", "values": {"gap_slope_with_pressure_meV_per_GPa": 21.4, "gap_slope_with_log_volume_eV": -4.35, "least_direct_gap_slope_with_log_volume_eV": -4.35, "hydrostatic_bulk_modulus_GPa": 203}, "structure": {"cell": {"a": 5.435, "b": 7.729, "c": 5.255}, "sites": [["In", "4c", 0.0646, 0.25, 0.4744], ["Rh", "4a", 0, 0, 0], ["O", "4c", 0.431, 0.25, 0.6374], ["O", "8d", 0.1983, 0.5775, 0.695]], "relaxed_in": "r²SCAN", "starting_structure": "a calculated one from the Materials Project"}, "ground_state": {"method": "r²SCAN", "program": "dft", "energy_above_hull_meV_per_atom": 47, "band_gap_eV": 0.92, "magnetic_order": "none"}, "notes_on_the_results": {"notes": ["With 2% less and more volume (steps of 0.02 in ln V), and the shape and atoms relaxed, the pressure changes by +4.26 and −3.86 GPa, which is a bulk modulus of 203 GPa. Each 1% of volume changes a by 0.18%, b by 0.58% and c by 0.24%.", "The r²SCAN gap changes by +93 meV when squeezed and by −81 meV when stretched, so dE/d ln V is −4.35 eV and dE/dP is 21.4 meV per GPa.", "The gap stays direct, so the least direct gap has nearly the same slope.", "Its elastic constants didn't settle whether the structure is mechanically stable, and these results are for it with its symmetry kept.", "The remaining notes are on the crystal's structure and ground state.", "Another structure of this formula, one from the Materials Project in space group P2_1/c, lies 30 meV per atom below the crystal."]}, "run_times": {"this_property": ["r²SCAN relaxation in a fixed cell, 6 runs (20 atoms, 200 k-points): from 11 s (1 step) to 22 s (5 steps) on 16 vCPUs (AMD EPYC), summing to 96 s.", "r²SCAN single point with band energies, 3 runs (20 atoms, bands at 54 k-points): from 8 s to 9 s (both of those: 96 k-points) on 16 vCPUs (AMD EPYC), summing to 26 s.", "Together these used 33 vCPU-minutes."]}}